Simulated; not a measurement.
{"formula": "RbK3Sb2O5", "space_group": "Cm", "property": "effective masses", "method": {"name": "r²SCAN without spin–orbit coupling or phonons, as the bare bands' conductivity masses, averaged over each edge's carriers at 300 K", "program": "The DFT code and BoltzTraP2 26.3.1", "known_error": "We have no test on bands as narrow as its holes', whose masses depend strongly on the functional, and whose real carriers often hop as small polarons, while in our tests the electrons' masses of 12 semiconductors were 8% off HSE06's."}, "notes": ["A carrier's mass is the harmonic mean over directions.", "The distance to the next band is the least at one k-point, among the states within 0.1 eV of the edge.", "Spin–orbit coupling on its heavy atoms can change the masses markedly.", "Coordinates of k are in the reciprocal axes of the conventional cell.", "The remaining notes are on the crystal's structure and ground state.", "The gap in r²SCAN is typically 20 to 30% too narrow, by our tests."], "structure": {"cell": {"a": 9.71, "b": 6.525, "c": 7.675, "beta": 98.29}, "sites": [["Rb", "2a", 0, 0, 0], ["K", "2a", 0.0019, 0, 0.507], ["K", "2a", 0.332, 0, 0.3662], ["K", "2a", 0.6592, 0, 0.6406], ["Sb", "2a", 0.3566, 0, 0.8385], ["Sb", "2a", 0.6646, 0, 0.1924], ["O", "2a", 0.5575, 0, 0.9494], ["O", "4b", 0.0794, 0.2756, 0.2961], ["O", "4b", 0.3739, 0.2245, 0.6832]], "relaxed_in": "r²SCAN", "starting_structure": "a calculated one from the Open Quantum Materials Database"}, "values": {"electron_mass_mₑ": 1.6, "electron_masses_by_direction_mₑ": {"at 13° from the normal to the ab plane": 1.4, "along b": 1.5, "at 13° from a": 2.1}, "electron_density_of_states_mass_mₑ": 3.9, "effective_density_of_conduction_states_at_300_K_per_cm3": 2e+20, "conduction_bottom_at": "near k = (0.22, 0.3, −0.48)", "distance_to_the_next_conduction_band_eV": 0.18, "hole_mass_mₑ": 5.2, "hole_masses_by_direction_mₑ": {"at 15° from a": 3.2, "at 15° from the normal to the ab plane": 5.5, "along b": 12}, "hole_density_of_states_mass_mₑ": 5.1, "effective_density_of_valence_states_at_300_K_per_cm3": 2.8e+20, "valence_top_at": "zone-boundary point k = (1, 0, 0)", "distance_to_the_next_valence_band_eV": 0.29}, "ground_state": {"method": "r²SCAN", "program": "dft", "energy_above_hull_meV_per_atom": 16, "magnetic_order": "none"}, "run_times": {"this_property": ["r²SCAN single point with band energies, 2 runs (11 atoms, 48 k-points): 16 s (bands at 1 k-point) and 48 s (bands at 72 k-points) on 4 vCPUs (Intel Xeon).", "r²SCAN single point with band energies, 4 runs (11 atoms, 48 k-points): from 17 s (bands at 294 k-points) to 31 s (bands at 320 k-points) on 16 vCPUs (Intel Xeon), summing to 90 s.", "BoltzTraP2, band interpolation and Boltzmann transport (11 atoms, 4 bands, 594 irreducible k-points): 9 s on 4 vCPUs (AMD EPYC).", "Together these used 29 vCPU-minutes."]}}